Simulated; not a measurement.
{"formula": "TiMoZn2", "space_group": "P4/mmm", "property": "Bader charges", "method": {"name": "r²SCAN, with Bader's analysis of the density", "program": "our DFT code", "known_error": "In our tests on over 100 crystals, our DFT code's and VASP's mean charges of an element differed by 0.01 e in the median, and by about 0.3 e at most, in perchlorates, where our DFT code's match a calculation with all the electrons."}, "notes": ["A Bader charge is not an oxidation state: in a salt it's usually smaller, and in an alloy it also counts how the atoms share the space.", "Our own script averages the atoms' charges, and gives any maximum of the density on a bond between two like atoms of a non-metal or metalloid to those atoms.", "Electrons between the atoms, as in an electride, count as an atom's unless the density has a maximum there."], "values": {"mean_charges_e": {"Ti": 1.24, "Mo": -0.32, "Zn": -0.46}, "mean_basin_volumes_Å3": {"Ti": 10.3, "Mo": 18.4, "Zn": 14.9}}, "structure": {"cell": {"a": 3.749, "c": 4.159}, "sites": [["Ti", "1a", 0, 0, 0], ["Mo", "1c", 0.5, 0.5, 0], ["Zn", "2e", 0, 0.5, 0.5]], "relaxed_in": "r²SCAN", "starting_structure": "a calculated one from the Alexandria database"}, "ground_state": {"method": "r²SCAN", "program": "our DFT code", "energy_above_hull_meV_per_atom": 82, "magnetic_order": "none"}, "run_times": {"this_property": ["Our DFT code, r²SCAN single point with Bader charges (4 atoms, 3,600 k-points): 21 s on 4 vCPUs (AMD EPYC)."]}}